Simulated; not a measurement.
{"formula": "Ga2GeTe", "space_group": "I-42d", "property": "point defect", "of": {"defect": "Si on Ga's site"}, "method": {"name": "HSE06 supercell at one k-point, with the atoms held where r²SCAN+rVV10 left them after a search in PBEsol, and corrected for its size", "program": "VASP 6.6.1, with our DFT code for the band gap and the permittivities, and pydefect 0.10.1 for the correction", "known_error": "Twenty donors' levels were 0.13 eV from measured ones on average, but the eight deeper than 0.1 eV were 0.3 off and the worst 1.2."}, "notes": ["Charges from +1 to −1 were calculated, in a supercell of 48 atoms whose images lie 11.1 Å apart. There, at one mean-value k-point, away from Γ, VASP relaxed ten defect structures with PBEsol, and then, with r²SCAN+rVV10, the best at each charge that the defect held. A relaxation stops, often at its first step in the second functional, once it is predicted to gain under 4 meV more in the first or 8 meV in the second, and that gain is counted. One that runs out of steps may have up to 50 meV left. The size correction (after Kumagai and Oba) uses a static permittivity of 15.7 to 16.3 by axis.", "Only the nearest neighbours are listed, so longer bonds may be left out.", "A shallow level's depth isn't the hybrid's own, since the model takes its mass and permittivity from the study in r²SCAN.", "The remaining notes are on the crystal's structure and ground state.", "Without spin–orbit coupling, a narrow gap in r²SCAN+rVV10 of a compound of Sb, Te, Hg or Tl can be too wide as well as too narrow.", "With spin–orbit coupling a gap in r²SCAN+rVV10 is usually too narrow, so it needn't be nearer the real one than the gap without."], "values": {"host_band_gap_eV": 1.13, "stable_charges": [1, 0], "transition_levels": [{"charges": "+1/0", "above_valence_band_eV": 1.13, "below_conduction_band_eV": 0.0, "kind": "shallow donor"}]}, "structure": {"cell": {"a": 5.934, "c": 11.879}, "sites": [["Ga", "8d", 0.2056, 0.25, 0.125], ["Ge", "4a", 0, 0, 0], ["Te", "4b", 0, 0, 0.5]], "relaxed_in": "r²SCAN+rVV10", "starting_structure": "a calculated one from the Alexandria database"}, "ground_state": {"method": "r²SCAN+rVV10", "program": "our DFT code", "energy_above_hull_meV_per_atom": 0, "magnetic_order": "none"}, "notes_on_the_results": {"notes": ["VASP then ran HSE06 on three of the defect's structures and on the perfect cell, with the atoms held. Those are the states that were stable in r²SCAN or might become so, and the hybrid hasn't tested any other charge. The valence-band top is the perfect cell's highest level, moved by r²SCAN's step from its k-point to the true top, and the gap of 1.1 eV is HSE06's by our DFT code. These values leave out spin–orbit coupling, which narrows the ground state's gap by 0.17 eV.", "As the Fermi level rises through the gap, the defect's charge goes from +1 to 0. (+1/0) is shallow: no deeper state of its electron was found, and a hydrogen-like model with a calculated band mass of 0.072 free-electron masses binds it by under 0.01 eV. No negative state was found to be stable in the gap (though the crossing (+1/−1) lies only 0.04 eV inside the conduction band).", "Counting from the valence-band top, the study from r²SCAN+rVV10's energies, in the same gap, has (+1/−1) at 1.03 eV.", "At a charge of +1, it has 2 Ge at 2.41 Å and 2 Te at 2.63 Å, where Ga had 2 Ge at 2.43 Å and 2 Te at 2.73 Å."]}, "run_times": {"this_property": ["Our DFT code, r²SCAN single point, 2 runs (8 atoms): 12 s (75 k-points) and 16 s (200 k-points) on 4 vCPUs (Intel Xeon).", "Our DFT code, r²SCAN single point with band energies, 3 runs (8 atoms): from 6 s (5×5×5 k-mesh, bands at 4 k-points) to 23 s (147 k-points, bands at 3 k-points) on 4 vCPUs, summing to 51 s.", "Our DFT code, HSE06 single point with band energies (8 atoms, 75 k-points, bands at 3 k-points): 58 s on 16 vCPUs (AMD EPYC).", "Our DFT code, r²SCAN DFPT Γ-point phonons, permittivity and Born charges with their ground state (8 atoms, 200 k-points, further k-points of its own for the field's response): 3.3 min on 4 vCPUs (AMD EPYC 9R45).", "pydefect, finite-size charge corrections, 11 runs: 2 to 3 s each on 4 vCPUs (AMD EPYC), summing to 26 s.", "Its runs, timed or not, include those on the perfect crystal, and the semilocal search for the defect's structures."]}}